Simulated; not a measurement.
{"formula": "CsCrF6", "space_group": "R-3m", "property": "electric field gradients and quadrupole couplings", "method": {"name": "r²SCAN+U (U = 1 eV on Cr)", "program": "dft", "known_error": "In our tests on 74 crystals, none a known magnet or with a U, 83 quadrupole couplings lay typically 10% from the measured ones, but small ones can be far off, and in four salts with nearly degenerate d orbitals Fe's Mössbauer splittings were mostly 1.6 to 3 times too large."}, "notes": ["The gradients are for atoms at rest. Vzz is the tensor's principal value of largest size. A coupling is the size of eQVzz/h, for the isotope's tabulated quadrupole moment Q (Stone, IAEA, INDC(NDS)-0833, 2021).", "The gradients are those of the magnetic state, whose order, uneven filling of the orbitals or slight distortion can give a site a gradient or an asymmetry that the structure's symmetry forbids. Where it makes a site's atoms differ, the largest is given. An NQR line leaves out the hyperfine field of that order, which would split it.", "The remaining notes are on the crystal's structure and ground state.", "In our tests on five chlorides and bromides, the gap in r²SCAN with a U was up to 1.5 eV too narrow. We have tested no fluoride, whose gap may be several eV too narrow.", "r²SCAN+U can choose the wrong magnetic order, or give one to a crystal that really has none."], "caution": "The crystal's structure or ground state is in some doubt; see the notes after the results.", "values": {"sites": {"Cs": {"Vzz_1e21_V_per_m2": 1.82, "asymmetry": 0.0, "isotope": "133Cs", "quadrupole_coupling_size_MHz": 0.151, "highest_NQR_line_MHz": 0.032}, "Cr": {"Vzz_1e21_V_per_m2": -12.5, "asymmetry": 0.0, "Vzz_axis": "along c", "isotope": "53Cr", "quadrupole_coupling_size_MHz": 45.5, "highest_NQR_line_MHz": 22.7}, "F": {"Vzz_1e21_V_per_m2": 9.73, "asymmetry": 0.47}}}, "structure": {"cell": {"a": 7.866, "c": 7.85}, "sites": [["Cs", "3a", 0, 0, 0], ["Cr", "3b", 0, 0, 0.5], ["F", "18h", 0.1063, 0.8937, 0.6296]], "relaxed_in": "r²SCAN+U (U = 1 eV on Cr)", "starting_structure": "a calculated one, made by putting other elements into a structure from the Materials Project or the Crystallography Open Database and relaxing it with the learned potential PET-OMat"}, "ground_state": {"method": "r²SCAN+U", "program": "dft", "energy_above_hull_meV_per_atom": 0, "magnetic_order": "ferromagnetic", "kind_of_order_is_decided_in_this_method": false}, "notes_on_the_results": {"notes": ["By Löwdin's projections, Cr's d orbitals hold 3.94 electrons, and dxy + dx²−y² − (dxz + dyz)/2 − dz² is −0.46, with z along the axis of Vzz. These counts move charge from anions to cations, so they compare only between sites with like neighbours, and to about 0.03 electron. A positive imbalance makes Vzz more positive, but uneven p orbitals, which aren't counted, often outweigh it.", "The remaining notes are on the crystal's structure and ground state.", "The magnetic order is undecided, since the lowest states are too close to rank with confidence.", "The electrons with a U may settle in several states, and this is the lowest that a search found in this cell."]}, "run_times": {"this_property": ["r²SCAN+U single point with electric field gradients (8 atoms, 432 k-points, spin-polarised): 20 s on 4 vCPUs (AMD EPYC).", "r²SCAN+U single point (8 atoms, 432 k-points, spin-polarised): 26 s on 4 vCPUs (AMD EPYC).", "Together these used 3.1 vCPU-minutes."]}}